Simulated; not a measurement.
{"formula": "Sr3Sc2Si3O12", "space_group": "Ia-3d", "property": "relaxed structure and formation energy", "method": {"name": "r²SCAN", "program": "dft", "known_error": "On oxides and halides in our tests, it missed measured formation enthalpies by 0.07 eV per atom and volumes by 1% on average. Its competing phases and elements may have used any of our builds. Put on one zero, their energies agreed within 0.13 meV per atom in nine of ten, but about one magnetic run in fifty ended in another state."}, "notes": ["A learned potential took the relaxation's first steps, and DFT finished it. No distortion of lower symmetry was looked for, except any that an order of spins or orbitals brings, so the crystal may be unstable against one.", "The hull is built from a list of measured and predicted phases of these elements, in the same method. Most of those were relaxed by a learned potential and then loosely by DFT, which in a few left the potential's cell as it was.", "In our tests the cohesive energies of 22 transition metals missed by 0.4 eV per atom on average, and a compound carries its elements' errors in proportion.", "Our list of phases has no other structure of this formula, so none was compared.", "The gap in r²SCAN is typically 20 to 30% too narrow, by our tests."], "values": {"formation_energy_eV_per_atom": -3.414, "energy_above_hull_meV_per_atom": 4, "cohesive_energy_eV_per_atom": 6.49, "band_gap_eV": 4.3, "gap_is_direct": true, "least_direct_gap_eV": 4.3, "density_g_per_cm3": 4.23, "volume_Å3_per_atom": 12.35, "magnetic_order": "none", "dimensions_of_bonding": 3, "is_polar": false, "nearest_neighbours_Å": {"Si–O": 1.65, "Sc–O": 2.12, "Sr–O": 2.48}, "neighbours": {"Sr": "8 O (4 at 2.48 and 4 at 2.66 Å)", "Sc": "6 O at 2.12 Å [ScO₆ octahedron, angles 87 to 93°]", "Si": "4 O at 1.65 Å [SiO₄ tetrahedron, angles 104 to 112°]", "O": "1 Si at 1.65 Å, 1 Sc at 2.12 Å (Si–O–Sc 136°) and 2 Sr at 2.48 and 2.66 Å"}, "shortest_distances_of_other_pairs_Å": {"Sr–Si": 3.14, "Sr–Sc": 3.51, "Sc–Si": 3.51, "Sr–Sr": 3.84, "Si–Si": 3.84}, "lowest_mixture_of_other_formulas": [{"formula": "SrSiO3", "space_group": "C2/c", "share_of_atoms": 0.75, "formation_energy_eV_per_atom": -3.271, "structure_is_from": "the Materials Project"}, {"formula": "Sc2O3", "space_group": "Ia-3", "share_of_atoms": 0.25, "formation_energy_eV_per_atom": -3.857, "structure_is_from": "the Materials Project"}], "energy_above_that_mixture_meV_per_atom": 4}, "structure": {"cell": {"a": 12.548}, "sites": [["Sr", "24c", 0.125, 0, 0.25], ["Sc", "16a", 0, 0, 0], ["Si", "24d", 0.375, 0, 0.25], ["O", "96h", 0.0437, 0.0454, 0.6569]], "relaxed_in": "r²SCAN", "before_relaxation": {"source": "a guess, made by putting other elements into another crystal's structure, and relaxing or resizing it with learned potentials", "space_group": "Ia-3d", "cell": {"a": 12.549}, "sites": [["Sr", "24c", 0.125, 0, 0.25], ["Sc", "16a", 0, 0, 0], ["Si", "24d", 0.375, 0, 0.25], ["O", "96h", 0.0437, 0.045, 0.6567]]}}, "notes_on_the_results": {"notes": ["Through its 8 O, Sr shares edges with 4 Sr, 4 Sc and 2 Si, and corners with 4 Si. Through its 6 O, Sc shares edges with 6 Sr, and corners with 6 Si. Through its 4 O, Si shares edges with 2 Sr, and corners with 4 Sr and 4 Sc.", "The formation energy is relative to fcc Sr (ferromagnetic in r²SCAN, unlike the real metal; the moments lower that metal by about 8 meV per Sr atom), hcp Sc (ferromagnetic in r²SCAN, unlike the real metal; the moments lower that metal by about 40 meV per Sc atom), diamond Si and O₂ molecules.", "The relaxed crystal is itself among the listed phases, one built by analogy with a form of Ca₃Sc₂Si₃O₁₂.", "No moments survive from a start with parallel spins.", "The band gap is direct, at Γ."]}, "run_times": {"relaxation_and_ground_state": ["The learned potential PET-MAD, first guess at the structure, which DFT may not use (80 atoms): 8 s on 4 vCPUs (Intel Xeon).", "r²SCAN single point, 2 runs (80 atoms): 13 s (4×4×4 k-mesh) and 19 s (3×3×3 k-mesh, spin-polarised) on 16 vCPUs (AMD EPYC).", "r²SCAN relaxation (80 atoms, 3×3×3 k-mesh, 4 steps): 19 s on 16 vCPUs (AMD EPYC).", "r²SCAN single point with band energies, 2 runs (80 atoms, 3×3×3 k-mesh): 16 s (bands at 2 k-points) and 20 s (bands at 8 k-points) on 16 vCPUs (AMD EPYC).", "Together these used 24 vCPU-minutes."]}}